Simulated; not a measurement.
{"formula": "Yb2Pd(BO3)2", "space_group": "P-1", "property": "electric field gradients and quadrupole couplings", "method": {"name": "r²SCAN", "program": "dft", "known_error": "In our tests on 74 crystals, none a known magnet or with a U, 83 quadrupole couplings lay typically 10% from the measured ones, but small ones can be far off, and in four salts with nearly degenerate d orbitals Fe's Mössbauer splittings were mostly 1.6 to 3 times too large."}, "notes": ["The gradients are for atoms at rest. Vzz is the tensor's principal value of largest size. A coupling is the size of eQVzz/h, for the isotope's tabulated quadrupole moment Q (Stone, IAEA, INDC(NDS)-0833, 2021). A site's number counts its element's sites in the structure's order.", "Spin–orbit coupling is left out, which can move the gradients at and beside Yb. In our tests it moved some heavy elements' by next to nothing, and Bi's in Bi₂Se₃ by over half.", "The gradients are those of the magnetic state, whose order, uneven filling of the orbitals or slight distortion can give a site a gradient or an asymmetry that the structure's symmetry forbids. Where it makes a site's atoms differ, the largest is given. An NQR line leaves out the hyperfine field of that order, which would split it.", "The remaining notes are on the crystal's structure and ground state.", "r²SCAN binds trivalent Yb too weakly, by about 0.6 eV for each Yb atom beyond its usual error, and divalent YbCl₂ by 0.4, in our tests against measurement. It also puts Yb's filled 4f levels too high, which narrows the gap of a compound of divalent Yb or closes it.", "r²SCAN can give a metal moments that are too large, or that the real one lacks, and can choose the wrong order."], "caution": "Some of these results are doubtful; see the notes after them.", "values": {"sites": {"Yb": {"Vzz_1e21_V_per_m2": null}, "Pd": {"Vzz_1e21_V_per_m2": null}, "B": {"Vzz_1e21_V_per_m2": 2.74, "asymmetry": 0.15, "Vzz_axis": "at 88° to its shortest bond (to O)", "isotope": "11B", "quadrupole_coupling_size_MHz": 2.69, "highest_NQR_line_MHz": 1.35}, "O1": {"Vzz_1e21_V_per_m2": -6.43, "asymmetry": 0.05, "isotope": "17O", "quadrupole_coupling_size_MHz": 3.98, "highest_NQR_line_MHz": 1.19}, "O2": {"Vzz_1e21_V_per_m2": 4.84, "asymmetry": 0.74, "isotope": "17O", "quadrupole_coupling_size_MHz": 2.99, "highest_NQR_line_MHz": 0.826}, "O3": {"Vzz_1e21_V_per_m2": -4.8, "asymmetry": 0.81, "isotope": "17O", "quadrupole_coupling_size_MHz": 2.97, "highest_NQR_line_MHz": 0.812}}}, "structure": {"cell": {"a": 4.658, "b": 5.717, "c": 5.943, "alpha": 62.99, "beta": 71.42, "gamma": 67.31}, "sites": [["Yb", "2i", 0.2153, 0.3246, 0.2857], ["Pd", "1a", 0, 0, 0], ["B", "2i", 0.4857, 0.7195, 0.263], ["O", "2i", 0.1766, 0.704, 0.3548], ["O", "2i", 0.3091, 0.4633, 0.8481], ["O", "2i", 0.4335, 0.0924, 0.705]], "relaxed_in": "r²SCAN", "starting_structure": "a calculated one from the Alexandria database"}, "ground_state": {"method": "r²SCAN", "program": "dft", "energy_above_hull_meV_per_atom": 226, "magnetic_order": "antiferromagnetic", "kind_of_order_is_decided_in_this_method": false}, "notes_on_the_results": {"notes": ["In 10²¹ V/m², Vzz comes out as +18.3 (asymmetry 0.88) at Yb. That isn't given as a value, since the f shell may be partly filled, and this calculation can't be relied on for which of its orbitals are filled.", "In 10²¹ V/m², Vzz comes out as +5.69 (asymmetry 0.56) at Pd. That isn't given as a value, since it's what is left of large parts that cancel, on which our codes have disagreed.", "At O1, O2 and O3, a coarser mesh of k-points may change the gradient by up to a quarter, or by 0.04 × 10²¹ V/m² where it is small.", "Where the asymmetry is near 1, Vzz's sign and axis say little.", "The remaining notes are on the crystal's structure and ground state.", "The magnetic order is undecided, since the lowest states are too close to rank with confidence.", "The ground state's Fermi level lies less than 0.1 eV above a gap of about 0.5 eV, with 2 electrons between them for every 22 atoms, and less than 0.1 eV below a gap of about 0.5 eV, with 2 holes between them for every 22 atoms.", "With an open 4f shell on Yb, the crystal may really have a gap: in our tests r²SCAN left none in NaYbS₂, to which HSE06 gave 2.2 eV."]}, "run_times": {"this_property": ["r²SCAN single point with electric field gradients, with its SCF unconverged, 4 runs (22 atoms, spin-polarised): from 4.9 min to 25 min (both of those: 384 k-points) on 16 vCPUs, summing to 52 min.", "r²SCAN single point with electric field gradients, 3 runs (22 atoms, spin-polarised): from 23 min to 35 min (both of those: 384 k-points) on 32 vCPUs (Intel Xeon), summing to 89 min.", "r²SCAN single point, with its SCF unconverged (22 atoms, 384 k-points, spin-polarised): 36 min on 16 vCPUs (Intel Xeon).", "r²SCAN single point (22 atoms, 384 k-points, spin-polarised): 31 min on 32 vCPUs (Intel Xeon).", "Together these used 88 vCPU-hours."]}}